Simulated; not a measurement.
{"formula": "Eu(ClO4)3", "space_group": "P6_3/m", "property": "surface energy and band edges", "of": {"face": "(1 0 -1 0)", "termination": "half a plane of O, with half a plane of O at 0.31 Å and Cl at 0.94 Å beneath it as cut"}, "method": {"name": "r²SCAN on a slab, with HSE06 for the band edges that are marked so", "program": "dft", "known_error": "Magnets with a gap are untested, and on ten faces of other crystals ionisation energies were on average 0.8 eV too low in r²SCAN and 0.4 eV off in HSE06, and up to 1.7 and 1.1 too low."}, "notes": ["The slab was started in the crystal's magnetic order, and no other was tried at the face.", "Its f electrons can settle in other orbitals than the crystal's, which isn't checked directly. In our tests that moved a metal's surface energy by about 0.1 J/m², and made an oxide's far too high.", "The moments are sizes, for each element's outermost atoms, however deep those lie. Each is within a sphere whose radius is about 0.4 of its atom's shortest bond, so a change in that bond at the face changes the value by that alone.", "The cut isn't flat, but goes round some atoms.", "The cut breaks 3.7 Eu–O (2.53 Å) bonds per nm², for the two new faces together.", "The slab's atoms weren't shaken in DFT, so any distortion that orders the orbitals at the face may have been missed. In our tests with a U on six faces whose ions have a choice of orbitals, shaking lowered two surface energies, by 12 and 23%.", "The slab is bare and stoichiometric. A learned potential (PET-OMat) chose its cut and starting positions, from which r²SCAN relaxed it, with its middle held. A reconstruction may have been missed.", "The remaining notes are on the crystal's structure and ground state.", "r²SCAN puts Eu's filled 4f levels too high, which narrows the gap of a compound of divalent Eu or closes it, and its volume can be 5% too small. It also binds trivalent Eu too weakly, by about 0.6 eV for each Eu atom beyond its usual error, in our test against measurement.", "Beside the open 4f shell of trivalent Ce, Eu or Yb, the gap in r²SCAN usually opens at the 4f levels, and was 4 to 8 times too narrow in our tests on five oxides.", "r²SCAN can choose the wrong magnetic order, or give one to a crystal that really has none."], "caution": "Some of these results are doubtful; see the notes after them.", "structure": {"cell": {"a": 9.317, "c": 5.79}, "sites": [["Eu", "2c", "1/3", "2/3", 0.25], ["Cl", "6h", 0.3876, 0.0945, 0.25], ["O", "6h", 0.0241, 0.4696, 0.25], ["O", "6h", 0.2134, 0.0176, 0.25], ["O", "12i", 0.2007, 0.7451, 0.5476]], "relaxed_in": "r²SCAN", "starting_structure": "a measured one from the Crystallography Open Database", "slab": {"atoms": 96, "thickness_A": 24.2, "surface_cell": {"a": 5.79, "b": 9.31, "gamma": 90.0}}}, "values": {"surface_energy_J_per_m2": 0.11, "ionisation_energy_eV": 8.89, "electron_affinity_eV": 8.74, "ionisation_energy_hse06_eV": 10.61, "electron_affinity_hse06_eV": 8.52, "gap_at_face_eV": 0.16, "tensile_surface_stress_averaged_over_directions_N_per_m": 0.4, "outer_atoms_move_out_from_slab_middle_A": {"O": 0.06}, "moment_within_spheres_of_topmost_atoms_μB": {"Eu": 6.11}, "their_moment_within_spheres_in_the_crystal_μB": {"Eu": 6.08}}, "ground_state": {"method": "r²SCAN", "program": "dft", "energy_above_hull_meV_per_atom": 124, "magnetic_order": "ferromagnetic", "kind_of_order_is_decided_in_this_method": false}, "notes_on_the_results": {"notes": ["The face is weakly bound and r²SCAN lacks long-range dispersion forces, so its surface energy may be too low.", "HSE06 changes the step in potential across the face by 0.9 eV, far more than usual, so its band edges are less sure.", "The remaining notes are on the crystal's structure and ground state.", "Learned potentials relaxed some other structures of this formula and put them higher, and DFT didn't calculate them, so one may still be lower.", "Its Eu has a moment of about 6 μB, which marks it as trivalent, or nearly so. The real trivalent ion has no moment in its ground state, since its orbital moment, which is left out here, cancels its spin. r²SCAN also puts its one empty majority-spin 4f level at or just above the Fermi level, which closes any real gap or makes it far too narrow.", "The magnetic order is undecided, since the lowest states are too close to rank with confidence.", "A distortion to a lower symmetry shifts atoms by up to 0.02 Å, which is averaged out in the structure that is given."]}, "run_times": {"this_property": ["The learned potential PET-OMat, first guess at the structure, which DFT may not use (32 atoms): 13 s on 4 vCPUs (AMD EPYC).", "The learned potential PET-OMat, screening and relaxations of candidate slabs, 4 runs: from 4.1 min (at most 96 atoms, 1 face) to 16 min (at most 200 atoms, 9 faces) on 16 vCPUs (AMD EPYC), summing to 34 min.", "r²SCAN relaxation in a fixed cell, 9 runs (spin-polarised, cell with vacuum): from 1.9 min (64 atoms, 28 k-points, 7 steps) to 71 min (160 atoms, 16 k-points, 35 steps) on 16 vCPUs (AMD EPYC), summing to 2.0 h.", "r²SCAN single point, 10 runs (spin-polarised): from 58 s (64 atoms, 12 k-points, cell with vacuum) to 11 min (160 atoms, 25 k-points, cell with vacuum) on 16 vCPUs (AMD EPYC), summing to 40 min.", "r²SCAN single point (160 atoms, 40 k-points, spin-polarised, cell with vacuum): 8.9 min on 32 vCPUs (Intel Xeon).", "r²SCAN single point with band energies, 4 runs (spin-polarised): from 15 s (32 atoms, 24 k-points, bands at 1 k-point) to 16 min (160 atoms, 40 k-points, bands at 18 k-points, cell with vacuum) on 16 vCPUs (AMD EPYC), summing to 24 min.", "HSE06 single point with band energies (32 atoms, 24 k-points, bands at 5 k-points, spin-polarised): 2.0 min on 16 vCPUs (AMD EPYC).", "HSE06 single point (64 atoms, 12 k-points, spin-polarised, cell with vacuum): 11 min on 16 vCPUs (AMD EPYC).", "HSE06 single point (96 atoms, 8 k-points, spin-polarised, cell with vacuum): 15 min on 32 vCPUs (Intel Xeon).", "Together these used 75 vCPU-hours.", "These runs were for 3 cuts of its faces together."]}}